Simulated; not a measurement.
{"guest": "Mo", "face": "NiAl(100)", "about": "Mo in place of Ni, from the face inwards. That bears on whether it gathers at the face of a growing film of NiAl, or is buried in it. The face was cut from the crystal with a = 2.88 Å, with Al outermost.", "method": "Plane-wave PAW DFT in VASP 6.6.1, with its usual datasets at 450 eV. rev-vdW-DF2 made the structures, from the proposals of the learned potential PET-MAD. RPBE, BEEF-vdW and r²SCAN+rVV10 are single points on those, with all lengths scaled to each one's own lattice. The face is an ideal one, in a small cell with no other defect, and energies are electronic unless they say otherwise. The slab is Al40Ni32, 11.5 Å thick with its lowest 24 atoms held, in a cell of 0.66 nm² by 25 Å. Its k-mesh is 3×3 for structures and 4×4 shifted for energies, which are extrapolated from a Gaussian smearing of 0.2 eV, and have a dipole correction. The slab's runs have no spin, and each state was tested for a magnet from one start in rev-vdW-DF2. Against rev-vdW-DF2's, lengths are +1.3% in RPBE, +0.7% in BEEF-vdW, -0.7% in r²SCAN+rVV10. The guest is counted from solid Mo, and the atom that it replaces from ferromagnetic solid Ni, which needn't be in equilibrium with this compound.", "search": "One Ni atom was replaced in each of 2 of its planes. At each site, PET-MAD relaxed 32 starts up to 1.5 Å off the site, and DFT the lowest one or two that stayed within 2.4 Å of it and left the other atoms on theirs. Any structure in which whole planes of the film had slid was set aside, even if lower, since these values are for the unfaulted film. The guest may be lower between the atoms, on top of the face, or where a neighbour has filled the site, none of which is sought here, and nor is any barrier.", "known_errors": ["Our check against measurements, mostly quoted ones, had only lone atoms in pure metals, with no halogen and only two on a lattice site. It added the interstitials' zero-point energies. For the deepest H's energy against the enthalpy of solution in the bulk, in 14 cases (H), rev-vdW-DF2 was off by a mean 0.11 eV (24% of their mean size), and by 21% in the changes between them, which met our mark. The first figure is 42% in RPBE, 52% in BEEF-vdW and 23% in r²SCAN+rVV10. For the face's state against the deepest, beside the enthalpy of segregation, in 15 cases (C, S, Si and H), rev-vdW-DF2 was off by a mean 0.29 eV (23% of their mean size), and by 56% in the changes between them, which missed our mark. The first figure is 25% in RPBE, 25% in BEEF-vdW and 30% in r²SCAN+rVV10. Those on a lattice site were off by 0.70 eV (50%) and 0.75 eV (79%), against measurements that we had marked beforehand as weak.", "In random samples, the differences between a case's states and tops moved by a mean 0.01 eV (1% of their mean size) and at most 0.10 eV, in 174 cases, with two more k-points each way in rev-vdW-DF2. Lone atoms' formation energies then moved by a mean 0.01 eV (1% of their mean size) and at most 0.14 eV, in 171 cases. The Bader charges' grid wasn't tested.", "Our DFT code, a second code with its own datasets, differed on the energies between states and tops by a mean 0.02 eV (1% of their mean size) and at most 0.14 eV, in 122 cases, and in r²SCAN+rVV10 by a mean 0.02 eV (1% of their mean size) and at most 0.15 eV, in 122 cases. It didn't repeat the formation energies.", "On lattice sites, a larger slab moved those differences in rev-vdW-DF2 by a mean 0.11 eV (13% of their mean size) and at most 0.53 eV, in 18 cases, and the formation energies by a mean 0.09 eV (5% of their mean size) and at most 0.59 eV, in 20 cases.", "Between the atoms, a larger slab moved those differences in rev-vdW-DF2 by a mean 0.08 eV (4% of their mean size) and at most 0.37 eV, in 9 cases, and the formation energies by a mean 0.05 eV (4% of their mean size) and at most 0.20 eV, in 9 cases.", "With three times the starts, on the same potential, 1 of 119 states and 1 of 15 tops were new or over 0.05 eV lower."], "sites": [{"site_under_the_outermost_atoms_Å": 1.4, "the_guest_lies": "in the site", "formation_energy_eV": {"rev-vdW-DF2": 1.17, "RPBE": 1.05, "BEEF-vdW": 1.08, "r²SCAN+rVV10": 1.22, "range": "0.17 eV, 15% of their mean size", "signs": "agree"}, "energy_over_that_at_4.3_Å_eV": {"rev-vdW-DF2": -0.74, "RPBE": -0.73, "BEEF-vdW": -0.74, "r²SCAN+rVV10": -0.84, "range": "0.11 eV, 14% of their mean size", "signs": "agree"}, "in_rev-vdW-DF2": {"move_off_the_site_Å": 0.21, "height_over_the_clean_face's_outermost_atoms_Å": -1.15, "nearest_neighbours_Å": {"Al": [2.5, 2.5, 2.5, 2.5, 2.66, 2.66, 2.66, 2.66], "Ni": [2.93, 2.93, 2.93, 2.93]}, "bader_charge_e": -2.17, "largest_move_of_a_film_atom_Å": 0.17, "it_and_its_neighbours_Å": "Mo 0.00 0.00 -1.15; Al -2.18 0.00 0.08; Al 2.18 0.00 0.08; Al 0.00 2.18 0.08; Al 0.00 -2.18 0.08; Al 2.05 0.00 -2.84; Al 0.00 2.05 -2.84; Al 0.00 -2.05 -2.84; Al -2.05 0.00 -2.84; Ni 2.06 2.06 -1.38; Ni -2.06 -2.06 -1.38; Ni 2.06 -2.06 -1.38; Ni -2.06 2.06 -1.38"}}, {"site_under_the_outermost_atoms_Å": 4.3, "the_guest_lies": "in the site", "formation_energy_eV": {"rev-vdW-DF2": 1.91, "RPBE": 1.78, "BEEF-vdW": 1.83, "r²SCAN+rVV10": 2.06, "range": "0.28 eV, 15% of their mean size", "signs": "agree"}, "in_rev-vdW-DF2": {"move_off_the_site_Å": 0.08, "height_over_the_clean_face's_outermost_atoms_Å": -4.23, "nearest_neighbours_Å": {"Al": [2.56, 2.56, 2.56, 2.56, 2.56, 2.56, 2.56, 2.56], "Ni": [2.9, 2.9, 2.9, 2.9, 2.93, 2.96]}, "bader_charge_e": -2.22, "largest_move_of_a_film_atom_Å": 0.16, "it_and_its_neighbours_Å": "Mo 0.00 0.00 -4.23; Al -2.08 0.00 -2.74; Al 0.00 2.08 -2.73; Al 2.08 0.00 -2.73; Al 0.00 -2.08 -2.74; Al 2.07 0.00 -5.73; Al 0.00 2.07 -5.73; Al 0.00 -2.08 -5.73; Al -2.08 0.00 -5.73; Ni -2.05 -2.05 -4.25; Ni 2.05 2.05 -4.25; Ni 2.05 -2.05 -4.25; Ni -2.05 2.05 -4.25; Ni 0.00 0.00 -7.16; Ni 0.00 0.00 -1.27"}}], "doubts": ["Some of these results are doubtful; see the notes after them."], "notes_on_the_results": {"doubts": ["The clean slab may be a magnet, as its test with spin gave no usable energy."]}, "run_times": ["rev-vdW-DF2 single points on a crystal at several volumes in VASP, 3 runs (1 to 2 atoms): 353 to 381 s each on 16 vCPUs (AMD EPYC).", "RPBE single points on a crystal at several volumes in VASP, 3 runs (1 to 2 atoms): 25 to 41 s each on 16 vCPUs (AMD EPYC).", "BEEF-vdW single points on a crystal at several volumes in VASP, 3 runs (1 to 2 atoms): 380 to 420 s each on 16 vCPUs (AMD EPYC).", "r²SCAN+rVV10 single points on a crystal at several volumes in VASP, 3 runs (1 to 2 atoms): 86 to 106 s each on 16 vCPUs (AMD EPYC).", "a search with the learned potential PET-MAD, 3 runs (72 atoms): 48 to 68 s each on 16 vCPUs (AMD EPYC, Intel Xeon).", "rev-vdW-DF2 relaxation of a slab in VASP, with the learned potential PET-MAD choosing the steps, 4 runs (72 atoms): 341 to 872 s each on 16 vCPUs (AMD EPYC, Intel Xeon).", "rev-vdW-DF2 single point on a slab in VASP, with Bader's charges by critic2, 3 runs (72 atoms): 314 to 515 s each on 16 vCPUs (AMD EPYC, Intel Xeon).", "RPBE, BEEF-vdW and r²SCAN+rVV10 single points on a slab in VASP, 3 runs (72 atoms): 2,121 to 3,871 s each on 16 vCPUs (AMD EPYC, Intel Xeon).", "rev-vdW-DF2 test for spin in VASP, 3 runs (72 atoms): 5,121 to 9,045 s each on 16 vCPUs (AMD EPYC)."]}